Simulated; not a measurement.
{"guest": "Pd", "face": "TaSi₂(10-12)", "about": "Pd in place of Ta, from the face inwards. That bears on whether it gathers at the face of a growing film of TaSi2, or is buried in it. The face was cut from the crystal with a = 4.80, c = 6.59 Å, with Si outermost.", "method": "Plane-wave PAW DFT in VASP 6.6.1, with its usual datasets at 450 eV. rev-vdW-DF2 made the structures, from the proposals of the learned potential PET-MAD. RPBE, BEEF-vdW and r²SCAN+rVV10 are single points on those, with all lengths scaled to each one's own lattice. The face is an ideal one, in a small cell with no other defect, and energies are electronic unless they say otherwise. The slab is Ta24Si52, 10.2 Å thick with its lowest 24 atoms held, in a cell of 1.02 nm² by 23.9 Å. Its k-mesh is 2×2 shifted for structures and 4×3 shifted for energies, which are extrapolated from a Gaussian smearing of 0.2 eV, and have a dipole correction. The slab's runs have no spin, and each state was tested for a magnet from one start in rev-vdW-DF2. As the clean slab relaxed, an atom moved by 0.37 Å from the ideal cut. Against rev-vdW-DF2's, lengths are +0.6% in RPBE, +0.0% in BEEF-vdW, -0.5% in r²SCAN+rVV10. The guest is counted from solid Pd, and the atom that it replaces from solid Ta, which needn't be in equilibrium with this compound.", "search": "One Ta atom was replaced in each of 4 of its planes. At each site, PET-MAD relaxed 32 starts up to 1.5 Å off the site, and DFT the lowest one or two that stayed within 2.4 Å of it and left the other atoms on theirs. Any structure in which whole planes of the film had slid was set aside, even if lower, since these values are for the unfaulted film. The guest may be lower between the atoms, on top of the face, or where a neighbour has filled the site, none of which is sought here, and nor is any barrier.", "known_errors": ["Our check against measurements, mostly quoted ones, had only lone atoms in pure metals, with no halogen and only two on a lattice site. It added the interstitials' zero-point energies. For the deepest H's energy against the enthalpy of solution in the bulk, in 14 cases (H), rev-vdW-DF2 was off by a mean 0.11 eV (24% of their mean size), and by 21% in the changes between them, which met our mark. The first figure is 42% in RPBE, 52% in BEEF-vdW and 23% in r²SCAN+rVV10. For the face's state against the deepest, beside the enthalpy of segregation, in 15 cases (C, S, Si and H), rev-vdW-DF2 was off by a mean 0.29 eV (23% of their mean size), and by 56% in the changes between them, which missed our mark. The first figure is 25% in RPBE, 25% in BEEF-vdW and 30% in r²SCAN+rVV10. Those on a lattice site were off by 0.70 eV (50%) and 0.75 eV (79%), against measurements that we had marked beforehand as weak.", "In random samples, the differences between a case's states and tops moved by a mean 0.01 eV (1% of their mean size) and at most 0.10 eV, in 174 cases, with two more k-points each way in rev-vdW-DF2. Lone atoms' formation energies then moved by a mean 0.01 eV (1% of their mean size) and at most 0.14 eV, in 171 cases. The Bader charges' grid wasn't tested.", "Our DFT code, a second code with its own datasets, differed on the energies between states and tops by a mean 0.02 eV (1% of their mean size) and at most 0.14 eV, in 122 cases, and in r²SCAN+rVV10 by a mean 0.02 eV (1% of their mean size) and at most 0.15 eV, in 122 cases. It didn't repeat the formation energies.", "On lattice sites, a larger slab moved those differences in rev-vdW-DF2 by a mean 0.11 eV (13% of their mean size) and at most 0.53 eV, in 18 cases, and the formation energies by a mean 0.09 eV (5% of their mean size) and at most 0.59 eV, in 20 cases.", "Between the atoms, a larger slab moved those differences in rev-vdW-DF2 by a mean 0.08 eV (4% of their mean size) and at most 0.37 eV, in 9 cases, and the formation energies by a mean 0.05 eV (4% of their mean size) and at most 0.20 eV, in 9 cases.", "With three times the starts, on the same potential, 1 of 119 states and 1 of 15 tops were new or over 0.05 eV lower."], "sites": [{"site_under_the_outermost_atoms_Å": 0.8, "the_guest_lies": "in the site", "formation_energy_eV": {"rev-vdW-DF2": 0.44, "RPBE": 0.5, "BEEF-vdW": 0.57, "r²SCAN+rVV10": 0.7, "range": "0.26 eV, 47% of their mean size", "signs": "agree"}, "energy_over_that_at_4.2_Å_eV": {"rev-vdW-DF2": -1.38, "RPBE": -1.31, "BEEF-vdW": -1.38, "r²SCAN+rVV10": -1.39, "range": "0.08 eV, 6% of their mean size", "signs": "agree"}, "in_rev-vdW-DF2": {"move_off_the_site_Å": 0.23, "height_over_the_clean_face's_outermost_atoms_Å": -1.0, "nearest_neighbours_Å": {"Si": [2.44, 2.51, 2.59, 2.61, 2.72, 2.74, 2.77, 2.83], "Ta": [3.03]}, "bader_charge_e": -0.69, "largest_move_of_a_film_atom_Å": 0.09, "it_and_its_neighbours_Å": "Pd 0.00 0.00 -1.00; Si -1.25 -0.83 -2.93; Si 1.16 -2.04 -1.89; Si 0.25 2.35 0.05; Si -0.09 2.16 -2.47; Si 2.43 1.14 -1.45; Si 2.38 -0.92 0.01; Si -2.50 1.12 -1.44; Si -2.44 -1.03 -0.02; Ta 1.19 0.28 -3.78"}}, {"site_under_the_outermost_atoms_Å": 1.2, "the_guest_lies": "in the site", "formation_energy_eV": {"rev-vdW-DF2": 0.43, "RPBE": 0.46, "BEEF-vdW": 0.53, "r²SCAN+rVV10": 0.64, "range": "0.21 eV, 41% of their mean size", "signs": "agree"}, "energy_over_that_at_4.2_Å_eV": {"rev-vdW-DF2": -1.39, "RPBE": -1.35, "BEEF-vdW": -1.43, "r²SCAN+rVV10": -1.45, "range": "0.10 eV, 7% of their mean size", "signs": "agree"}, "in_rev-vdW-DF2": {"move_off_the_site_Å": 0.23, "height_over_the_clean_face's_outermost_atoms_Å": -1.42, "nearest_neighbours_Å": {"Si": [2.47, 2.48, 2.55, 2.68, 2.68, 2.71, 2.79], "Ta": [3.04]}, "bader_charge_e": -0.67, "largest_move_of_a_film_atom_Å": 0.53, "it_and_its_neighbours_Å": "Pd 0.00 0.00 -1.42; Si 1.37 -0.95 -3.24; Si -1.12 -1.99 -2.40; Si -2.29 0.97 -1.96; Si 0.08 2.20 -2.94; Si -2.24 -1.04 -0.37; Si 2.51 0.91 -1.87; Si -1.06 2.11 0.06; Ta -1.14 0.21 -4.23"}}, {"site_under_the_outermost_atoms_Å": 3.3, "the_guest_lies": "in the site", "formation_energy_eV": {"rev-vdW-DF2": 1.38, "RPBE": 1.37, "BEEF-vdW": 1.52, "r²SCAN+rVV10": 1.61, "range": "0.24 eV, 16% of their mean size", "signs": "agree"}, "energy_over_that_at_4.2_Å_eV": {"rev-vdW-DF2": -0.44, "RPBE": -0.44, "BEEF-vdW": -0.44, "r²SCAN+rVV10": -0.48, "range": "0.04 eV, 9% of their mean size", "signs": "agree"}, "in_rev-vdW-DF2": {"move_off_the_site_Å": 0.19, "height_over_the_clean_face's_outermost_atoms_Å": -3.48, "nearest_neighbours_Å": {"Si": [2.5, 2.57, 2.61, 2.63, 2.67, 2.69, 2.85, 2.86, 3.01]}, "bader_charge_e": -0.63, "largest_move_of_a_film_atom_Å": 0.26, "it_and_its_neighbours_Å": "Pd 0.00 0.00 -3.48; Si -1.16 -0.84 -5.53; Si 1.17 -2.02 -4.56; Si 0.07 0.23 -0.89; Si -0.01 2.13 -5.03; Si -0.02 2.38 -2.27; Si -2.37 1.09 -4.16; Si 2.53 1.10 -4.17; Si 2.38 -1.15 -2.39; Si -2.54 -1.21 -2.39"}}, {"site_under_the_outermost_atoms_Å": 4.2, "the_guest_lies": "in the site", "formation_energy_eV": {"rev-vdW-DF2": 1.82, "RPBE": 1.81, "BEEF-vdW": 1.96, "r²SCAN+rVV10": 2.09, "range": "0.28 eV, 15% of their mean size", "signs": "agree"}, "in_rev-vdW-DF2": {"move_off_the_site_Å": 0.08, "height_over_the_clean_face's_outermost_atoms_Å": -4.2, "nearest_neighbours_Å": {"Si": [2.61, 2.63, 2.64, 2.67, 2.75, 2.76, 2.79, 2.84, 2.99, 3.07]}, "bader_charge_e": -0.54, "largest_move_of_a_film_atom_Å": 0.19, "it_and_its_neighbours_Å": "Pd 0.00 0.00 -4.20; Si 1.18 1.94 -2.92; Si 0.11 -0.35 -6.80; Si -0.04 -2.52 -4.99; Si -1.13 0.72 -1.89; Si 0.06 2.15 -5.90; Si 2.42 1.05 -5.04; Si -2.37 -1.17 -3.29; Si -2.48 1.10 -5.04; Si 2.57 -1.19 -3.24; Si 0.04 -2.33 -2.20"}}], "run_times": ["rev-vdW-DF2 single points on a crystal at several volumes in VASP, 3 runs (1 to 9 atoms): 374 to 716 s each on 16 vCPUs (AMD EPYC).", "RPBE single points on a crystal at several volumes in VASP, 3 runs (1 to 9 atoms): 25 to 119 s each on 16 vCPUs (AMD EPYC).", "BEEF-vdW single points on a crystal at several volumes in VASP, 3 runs (1 to 9 atoms): 225 to 758 s each on 16 vCPUs (AMD EPYC, Intel Xeon).", "r²SCAN+rVV10 single points on a crystal at several volumes in VASP, 3 runs (1 to 9 atoms): 84 to 454 s each on 16 vCPUs (AMD EPYC).", "a search with the learned potential PET-MAD, 5 runs (76 atoms): 56 to 142 s each on 16 vCPUs (AMD EPYC).", "rev-vdW-DF2 relaxation of a slab in VASP, with the learned potential PET-MAD choosing the steps, 7 runs (76 atoms): 523 to 745 s each on 16 vCPUs (AMD EPYC, Intel Xeon).", "rev-vdW-DF2 single point on a slab in VASP, with Bader's charges by critic2, 6 runs (76 atoms): 506 to 628 s each on 16 vCPUs (AMD EPYC, Intel Xeon).", "RPBE, BEEF-vdW and r²SCAN+rVV10 single points on a slab in VASP, 5 runs (76 atoms): 1,911 to 2,639 s each on 16 vCPUs (AMD EPYC, Intel Xeon).", "rev-vdW-DF2 test for spin in VASP, 5 runs (76 atoms): 739 to 1,172 s each on 16 vCPUs (AMD EPYC, Intel Xeon)."]}